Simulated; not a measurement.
{"formula": "TaNi6Zn", "space_group": "P-6m2", "property": "electric field gradients and quadrupole couplings", "method": {"name": "r²SCAN", "program": "our DFT code", "known_error": "In our tests on 74 crystals, 83 quadrupole couplings of various elements lay typically 10% from the measured ones, and within 25% four times in five, though small ones can be far off."}, "notes": ["The gradients are for atoms at rest. Vzz is the tensor's principal value of largest size. A coupling is the size of eQVzz/h, for the isotope's tabulated quadrupole moment Q (Stone, IAEA, INDC(NDS)-0833, 2021). A site's number counts its element's sites in the structure's order.", "Spin–orbit coupling is left out, which can move the gradients at and beside Ta. In our tests it moved some heavy elements' by next to nothing, and Bi's in Bi₂Se₃ by over half."], "caution": "Some of these results are doubtful; see the notes after them.", "values": {"sites": {"Ta": {"Vzz_1e21_V_per_m2": -2.6, "asymmetry": 0.0, "isotope": "181Ta", "quadrupole_coupling_size_MHz": 199, "highest_NQR_line_MHz": 42.6}, "Ni1": {"Vzz_1e21_V_per_m2": 3.57, "asymmetry": 0.15, "isotope": "61Ni", "quadrupole_coupling_size_MHz": 14.0, "highest_NQR_line_MHz": 7.01}, "Ni2": {"Vzz_1e21_V_per_m2": -2.01, "asymmetry": 0.02, "isotope": "61Ni", "quadrupole_coupling_size_MHz": 7.86, "highest_NQR_line_MHz": 3.93}, "Zn": {"Vzz_1e21_V_per_m2": -0.17, "asymmetry": 0.0, "Vzz_axis": "along c", "isotope": "67Zn", "quadrupole_coupling_size_MHz": 0.501, "highest_NQR_line_MHz": 0.15}}}, "structure": {"cell": {"a": 5.1, "c": 4.09}, "sites": [["Ta", "1a", 0, 0, 0], ["Ni", "3j", 0.5017, 0.4983, 0], ["Ni", "3k", 0.8276, 0.1724, 0.5], ["Zn", "1d", "1/3", "2/3", 0.5]], "relaxed_in": "r²SCAN", "starting_structure": "a calculated one, made by putting other elements into a structure from the Materials Project or the Crystallography Open Database and relaxing it with the learned potential PET-OMat"}, "ground_state": {"method": "r²SCAN", "program": "our DFT code", "energy_above_hull_meV_per_atom": 73, "magnetic_order": "none"}, "notes_on_the_results": {"notes": ["The gradient at Ni1 and Ni2 is less sure than the known error says. In our repeats of gradients over 0.3 × 10²¹ V/m² that passed our other checks, our DFT code's and VASP's sizes differed by over a quarter at 17 of 48 sites of Ni and 12 of 44 of Ir, against 4% of all others.", "At Ta, Ni1 and Ni2, a coarser mesh of k-points may change the gradient by up to a quarter, or by 0.04 × 10²¹ V/m² where it is small.", "The remaining notes are on the crystal's structure and ground state.", "The crystal lies 73 meV per atom above another structure of this formula, one built by analogy with a form of NbNi₆Zn, in space group P4/mmm."]}, "run_times": {"this_property": ["Our DFT code, r²SCAN single point with electric field gradients (8 atoms, 5,120 k-points): 28 s on 16 vCPUs (AMD EPYC).", "Our DFT code, r²SCAN single point with electric field gradients (8 atoms, 2,704 k-points): 62 s on 4 vCPUs (AMD EPYC).", "Together these used 12 vCPU-minutes."]}}